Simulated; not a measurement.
{"formula": "K2B4O7", "space_group": "P-1", "property": "relaxed structure and ground state", "method": {"name": "AM05", "program": "VASP 6.6.1", "in_general": "The crystal is relaxed with density functional theory in VASP, a plane-wave PAW code, using AM05, a GGA functional, with spin. DFT starts from a learned potential's guess (PET-MAD or PET-OMat) where that lies near the starting structure, and from the starting structure too where the guess goes far. A few collinear magnetic orders are tried wherever a moment survives, and the relaxation keeps the starting symmetry unless such an order lowers it. All this is at 0 K, for perfectly ordered crystals, without zero-point energy, spin–orbit coupling, a Hubbard U or long-range dispersion forces. VASP gives the energies, forces and stresses, and our own optimiser moves the atoms and the cell, with the stress corrected for the finite cutoff."}, "structure": {"cell": {"a": 6.524, "b": 9.742, "c": 10.47, "alpha": 89.21, "beta": 77.42, "gamma": 78.93}, "sites": [["K", "2i", 0.1429, 0.123, 0.0375], ["K", "2i", 0.1627, 0.5206, 0.1257], ["K", "2i", 0.2568, 1.0004, 0.4067], ["K", "2i", 0.2886, 0.6265, 0.5006], ["B", "2i", 0.0517, 0.153, 0.7294], ["B", "2i", 0.1742, 0.2961, 0.5433], ["B", "2i", 0.3058, 0.9088, 0.7321], ["B", "2i", 0.3137, 0.3123, 0.7464], ["B", "2i", 0.3639, 0.8058, 0.1594], ["B", "2i", 0.3727, 0.5544, 0.8097], ["B", "2i", 0.3902, 0.2976, 0.3134], ["B", "2i", 0.4359, 0.7721, 0.9064], ["O", "2i", 0.0186, 0.2247, 0.6056], ["O", "2i", 0.151, 0.8702, 0.1866], ["O", "2i", 0.1536, 0.2325, 0.8029], ["O", "2i", 0.1804, 0.0127, 0.6787], ["O", "2i", 0.1872, 0.316, 0.4111], ["O", "2i", 0.2681, 0.4442, 0.8267], ["O", "2i", 0.293, 0.8966, 0.8643], ["O", "2i", 0.304, 0.3481, 0.6081], ["O", "2i", 0.3225, 0.6512, 0.9117], ["O", "2i", 0.3588, 0.258, 0.1878], ["O", "2i", 0.4498, 0.8145, 0.6421], ["O", "2i", 0.4612, 0.7628, 0.2612], ["O", "2i", 0.4764, 0.4312, 0.3023], ["O", "2i", 0.4808, 0.7948, 0.0334]], "relaxed_in": "AM05", "starting_structure": "a measured one from the Crystallography Open Database", "before_relaxation": {"space_group": "P-1", "cell": {"a": 6.484, "b": 9.604, "c": 10.413, "alpha": 89.28, "beta": 77.25, "gamma": 78.75}, "sites": [["K", "2i", 0.1306, 0.1249, 0.0414], ["K", "2i", 0.1639, 0.52, 0.1255], ["K", "2i", 0.2508, 0.9988, 0.4071], ["K", "2i", 0.2876, 0.6257, 0.5026], ["B", "2i", 0.0498, 0.1547, 0.7321], ["B", "2i", 0.1685, 0.3, 0.5461], ["B", "2i", 0.3088, 0.9112, 0.7296], ["B", "2i", 0.3134, 0.3137, 0.7492], ["B", "2i", 0.3668, 0.8075, 0.1562], ["B", "2i", 0.3747, 0.5566, 0.8119], ["B", "2i", 0.3839, 0.2978, 0.3157], ["B", "2i", 0.4431, 0.7772, 0.9055], ["O", "2i", 0.0119, 0.23, 0.6102], ["O", "2i", 0.1519, 0.8687, 0.181], ["O", "2i", 0.1553, 0.2313, 0.8057], ["O", "2i", 0.1762, 0.0121, 0.6775], ["O", "2i", 0.1803, 0.3206, 0.4147], ["O", "2i", 0.2669, 0.4467, 0.8306], ["O", "2i", 0.2982, 0.9015, 0.8621], ["O", "2i", 0.3034, 0.3501, 0.6101], ["O", "2i", 0.329, 0.6545, 0.9134], ["O", "2i", 0.351, 0.2554, 0.1907], ["O", "2i", 0.4554, 0.8167, 0.639], ["O", "2i", 0.4593, 0.7619, 0.2593], ["O", "2i", 0.4749, 0.431, 0.3019], ["O", "2i", 0.4884, 0.8023, 0.0314]]}}, "values": {"volume_Å3_per_atom": 12.25, "density_g_per_cm3": 2.43, "band_gap_eV": 5.02, "least_direct_gap_eV": 5.07, "magnetic_order": "none"}, "measured": ["Measured at an unlisted temperature: a = 6.484 Å, b = 9.604 Å, c = 10.413 Å, α = 89.28°, β = 77.25° and γ = 78.75° (Krogh-Moe, Acta Crystallographica B 28, 3089, 1972; COD 2107366). The relaxed volume is 2.8% larger. In the measured cell, the relaxed fractional coordinates put every atom within 0.10 Å of its measured place."], "notes_on_the_results": {"notes": ["Relaxed K₂B₄O₇: space group P-1, 52 atoms in the primitive cell, 12.25 Å³ per atom, 2.43 g/cm³", "Neighbours: K1 has 8 O (6 at 2.66 to 2.90 and 2 at 3.33 Å) [1 more O at 3.51 Å]. K2 has 6 O at 2.67 to 3.12 Å [2 more O at 3.39 to 3.46 Å]. K3 has 10 O at 2.74 to 3.44 Å [1 more O at 3.56 Å]. K4 has 8 O at 2.68 to 2.98 Å [1 more O at 3.40 Å]. B1, B4, B7 and B8 have 4 O at 1.44 to 1.51 Å. B2, B3, B5 and B6 have 3 O at 1.36 to 1.39 Å. O1 and O13 have 2 B at 1.38 to 1.51 Å (117° apart) and 3 K at 2.68 to 3.11 Å. O2, O3, O7, O8 and O12 have 2 B at 1.36 to 1.50 Å (117 to 138° apart) and 2 K at 2.66 to 2.93 Å. O4 and O6 have 2 B at 1.37 to 1.50 Å (129 to 133° apart) and 2 K (1 at 2.70 to 2.78 and 1 at 3.12 to 3.19 Å). O5 has 2 B at 1.38 and 1.47 Å (124° apart) and 2 K at 2.98 and 3.02 Å. O9 has 2 B at 1.38 and 1.50 Å (121° apart) and 3 K (1 at 2.67, 1 at 3.33 and 1 at 3.39 Å). O10 and O11 have 2 B at 1.39 to 1.50 Å (110 to 120° apart) and 3 K (2 at 2.77 to 2.85 and 1 at 3.36 to 3.44 Å). O14 has 2 B at 1.37 and 1.45 Å (135° apart) and 1 K at 2.68 Å. The shortest K–B distance is 3.10 Å and K–K 3.32 Å.", "Elemental O couldn't be calculated in AM05, so there is no formation energy.", "Magnetism: no moments survive from a start with parallel spins.", "Band gap (AM05): 5.02 eV, indirect, from a point near k = (0.47, 0.41, 0.07) to Γ. The least direct gap is 5.07 eV, at Γ. Here k is in the reciprocal axes of the conventional cell."]}, "run_times": {"this_calculation": ["The learned potential PET-MAD, first guess at the structure, which DFT may not use (52 atoms): 28 s on 4 vCPUs (Intel Xeon).", "VASP, AM05 single point, 2 runs (52 atoms): 3.1 min (12 k-points, spin-polarised, light settings) and 5.6 min (40 k-points) on 32 vCPUs (Intel Xeon).", "The learned potential PET-OMat, finite-difference Hessian to precondition DFT's relaxation (52 atoms): 38 s on 4 vCPUs (AMD EPYC).", "VASP, AM05 relaxation (52 atoms, 12 k-points, 6 steps): 20 min on 32 vCPUs (Intel Xeon).", "VASP, AM05 single point with band energies (52 atoms, 18 k-points, bands at 141 k-points): 27 min on 32 vCPUs (AMD EPYC).", "Together these used 30 vCPU-hours."]}}